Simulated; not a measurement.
{"formula": "KAcHfO4", "space_group": "I4mm", "property": "effective masses", "method": {"name": "r²SCAN without spin–orbit coupling or phonons, as the bare bands' conductivity masses, averaged over each edge's carriers at 300 K", "program": "The DFT code and BoltzTraP2 26.3.1"}, "notes": ["A carrier's mass is the harmonic mean over directions.", "The distance to the next band is the least at one k-point, among the states within 0.1 eV of the edge.", "Spin–orbit coupling on its heavy atoms can change the masses markedly.", "Coordinates of k are in the reciprocal axes of the conventional cell.", "The remaining notes are on the crystal's structure and ground state.", "The gap in r²SCAN is typically 20 to 30% too narrow, by our tests."], "caution": "Some of these results are doubtful; see the notes after them.", "structure": {"cell": {"a": 4.076, "c": 13.153}, "sites": [["K", "2a", 0, 0, 0], ["Ac", "2a", 0, 0, 0.2974], ["Hf", "2a", 0, 0, 0.6372], ["O", "2a", 0, 0, 0.4841], ["O", "2a", 0, 0, 0.8067], ["O", "4b", 0, 0.5, 0.1604]], "relaxed_in": "r²SCAN", "starting_structure": "a calculated one from the Alexandria database"}, "values": {"electron_mass_mₑ": 0.63, "electron_masses_by_direction_mₑ": {"in the ab plane": 0.43, "along c": 13}, "electron_density_of_states_mass_mₑ": 1.8, "effective_density_of_conduction_states_at_300_K_per_cm3": 5.8e+19, "conduction_bottom_at": "Γ", "distance_to_the_next_conduction_band_eV": 0.0, "hole_mass_mₑ": 3.1, "hole_masses_by_direction_mₑ": {"in the ab plane": 4.3, "along c": 2.0}, "hole_density_of_states_mass_mₑ": 8.5, "effective_density_of_valence_states_at_300_K_per_cm3": 6.2e+20, "valence_top_at": "near k = (0.25, 0, 0)", "distance_to_the_next_valence_band_eV": 0.09}, "ground_state": {"method": "r²SCAN", "program": "dft", "energy_above_hull_meV_per_atom": 6, "magnetic_order": "none"}, "notes_on_the_results": {"notes": ["HSE06 puts the conduction bottom at zone-boundary point k = (0, 0, 1), so the electrons' masses may differ from these."], "on_the_method": {"known_error": "We have no test on bands as narrow as its holes', whose masses depend strongly on the functional, and whose real carriers often hop as small polarons, while in our tests the electrons' masses of 12 semiconductors were 8% off HSE06's."}}, "run_times": {"this_property": ["r²SCAN single point with band energies, 5 runs (7 atoms, 100 k-points): from 8 s (bands at 1 k-point) to 52 s (bands at 146 k-points) on 4 vCPUs (Intel Xeon), summing to 2.8 min.", "r²SCAN single point with band energies, 2 runs (7 atoms, 100 k-points, bands at 320 k-points): 8 to 13 s each on 16 vCPUs (AMD EPYC).", "BoltzTraP2, band interpolation and Boltzmann transport (7 atoms, 5 bands, 700 irreducible k-points): 30 s on 4 vCPUs (AMD EPYC).", "Together these used 19 vCPU-minutes."]}}